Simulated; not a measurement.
{"formula": "Ni3SnSe2S2", "space_group": "C2", "property": "electric field gradients and quadrupole couplings", "method": {"name": "r²SCAN", "program": "our DFT code", "known_error": "In our tests on 74 crystals, none a known magnet or with a U, 83 quadrupole couplings lay typically 10% from the measured ones, but small ones can be far off, and in four salts with nearly degenerate d orbitals Fe's Mössbauer splittings were mostly 1.6 to 3 times too large."}, "notes": ["The gradients are for atoms at rest. Vzz is the tensor's principal value of largest size. A coupling is the size of eQVzz/h, for the isotope's tabulated quadrupole moment Q (Stone, IAEA, INDC(NDS)-0833, 2021). A site's number counts its element's sites in the structure's order.", "Spin–orbit coupling is left out, which can move the gradients at and beside Sn. In our tests it moved some heavy elements' by next to nothing, and Bi's in Bi₂Se₃ by over half.", "The remaining notes are on the crystal's structure and ground state.", "Without a U, r²SCAN can turn an insulating sulfide or selenide with moments into a metal, as r²SCAN did GaV₄S₈ in our tests, though most such metals had no gap in HSE06 either.", "r²SCAN can give a metal moments that are too large, or that the real one lacks, and can choose the wrong order."], "caution": "Some of these results are doubtful; see the notes after them.", "values": {"sites": {"Ni1": {"Vzz_1e21_V_per_m2": -5.94, "asymmetry": 0.76, "isotope": "61Ni", "quadrupole_coupling_size_MHz": 23.3, "highest_NQR_line_MHz": 12.7}, "Ni2": {"Vzz_1e21_V_per_m2": 8.13, "asymmetry": 0.32, "isotope": "61Ni", "quadrupole_coupling_size_MHz": 31.9, "highest_NQR_line_MHz": 16.2}, "Sn": {"Vzz_1e21_V_per_m2": 2.93, "asymmetry": 0.13}, "Se": {"Vzz_1e21_V_per_m2": 21.5, "asymmetry": 0.2}, "S": {"Vzz_1e21_V_per_m2": 9.09, "asymmetry": 0.23, "isotope": "33S", "quadrupole_coupling_size_MHz": 15.3, "highest_NQR_line_MHz": 7.7}}}, "structure": {"cell": {"a": 12.119, "b": 5.326, "c": 5.614, "beta": 119.75}, "sites": [["Ni", "2a", 0, 0, 0], ["Ni", "4c", 0.2335, 0.4208, 0.2124], ["Sn", "2b", 0, 0.4384, 0.5], ["Se", "4c", 0.1361, 0.7161, 0.3598], ["S", "4c", 0.1357, 0.1453, 0.881]], "relaxed_in": "r²SCAN", "starting_structure": "a calculated one from the Open Quantum Materials Database"}, "ground_state": {"method": "r²SCAN", "program": "our DFT code", "energy_above_hull_meV_per_atom": 109, "magnetic_order": "antiferromagnetic"}, "notes_on_the_results": {"notes": ["By Löwdin's projections, S's p orbital along the axis of Vzz holds 1.41 electrons, and the two across it 1.66 each on average. These counts move charge from anions to cations, so they compare only between sites with like neighbours, and to about 0.03 electron. In our tests such counts followed large changes of a gradient, but not always those of about 10%.", "The gradient at Ni1 and Ni2 is less sure than the known error says. In our repeats of gradients over 0.3 × 10²¹ V/m² that passed our other checks, our DFT code's and VASP's sizes differed by over a quarter at 17 of 48 sites of Ni and 12 of 44 of Ir, against 4% of all others.", "At Ni1, Ni2, Sn and Se, a coarser mesh of k-points may change the gradient by up to a quarter, or by 0.04 × 10²¹ V/m² where it is small.", "The gradients are those of the magnetic state, whose order, uneven filling of the orbitals or slight distortion can give a site a gradient or an asymmetry that the structure's symmetry forbids. Where it makes a site's atoms differ, the largest is given. Vzz runs from +8.79 to +9.09 at S. An NQR line leaves out the hyperfine field of that order, which would split it.", "The remaining notes are on the crystal's structure and ground state.", "In its magnetic order, a distortion strains the crystal by up to 0.6% and shifts atoms by up to 0.01 Å, which is averaged out in the structure that is given."]}, "run_times": {"this_property": ["Our DFT code, r²SCAN single point with electric field gradients, 2 runs (16 atoms, spin-polarised): 3.1 min (320 k-points) and 8.2 min (648 k-points) on 16 vCPUs (AMD EPYC).", "Our DFT code, r²SCAN single point (16 atoms, 300 k-points, spin-polarised): 4.2 min on 16 vCPUs (AMD EPYC).", "Together these used 4.1 vCPU-hours."]}}